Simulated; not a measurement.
{"formula": "Mg2TiPt9", "space_group": "P4/mmm", "property": "relaxed structure and formation energy", "method": {"name": "r²SCAN", "program": "our DFT code", "known_error": "On alloys and other crystals with few anions or none in our tests, it missed measured formation enthalpies by 0.05 eV per atom and volumes by 1.5% on average. Its competing phases and elements may have used any of our builds. Put on one zero, their energies agreed within 0.13 meV per atom in nine of ten, but about one magnetic run in fifty ended in another state."}, "notes": ["A learned potential took the relaxation's first steps, and DFT finished it. No distortion of lower symmetry was looked for, except any that an order of spins or orbitals brings, so the crystal may be unstable against one.", "The values with spin–orbit coupling rest on a further run, with no atom moved. All the others leave it out. In our tests on six compounds, our DFT code and VASP differed by 0.01 eV per atom on average in the coupling's effect on the formation energy.", "The hull is built from a list of measured and predicted phases of these elements, in the same method. Most of those were relaxed by a learned potential and then loosely by DFT, which in a few left the potential's cell as it was.", "In our tests the cohesive energies of 22 transition metals missed by 0.4 eV per atom on average, and a compound carries its elements' errors in proportion.", "The states at the Fermi level are averaged over about 0.1 eV.", "A label such as Pt1 counts that element's sites, in the structure's order.", "The formation energy is relative to hcp Mg, ω-Ti (lower in r²SCAN than its usual form) and fcc Pt.", "Our list of phases has no other structure of this formula, so none was compared."], "structure": {"cell": {"a": 3.924, "c": 11.758}, "sites": [["Mg", "2g", 0, 0, 0.3351], ["Ti", "1a", 0, 0, 0], ["Pt", "1c", 0.5, 0.5, 0], ["Pt", "2e", 0, 0.5, 0.5], ["Pt", "2h", 0.5, 0.5, 0.3318], ["Pt", "4i", 0, 0.5, 0.1628]], "relaxed_in": "r²SCAN", "before_relaxation": {"source": "a calculated one from the Alexandria database", "space_group": "P4/mmm", "cell": {"a": 3.952, "c": 11.863}, "sites": [["Mg", "2g", 0, 0, 0.3348], ["Ti", "1a", 0, 0, 0], ["Pt", "1c", 0.5, 0.5, 0], ["Pt", "2e", 0, 0.5, 0.5], ["Pt", "2h", 0.5, 0.5, 0.3315], ["Pt", "4i", 0, 0.5, 0.1626]]}}, "values": {"formation_energy_eV_per_atom": -0.753, "energy_above_hull_meV_per_atom": 4, "cohesive_energy_eV_per_atom": 5.69, "band_gap_eV": 0.0, "states_at_fermi_level_per_eV_per_atom": 0.76, "unenhanced_sommerfeld_coefficient_mJ_per_K2_per_mol_of_atoms": 1.79, "density_g_per_cm3": 16.98, "volume_Å3_per_atom": 15.09, "magnetic_order": "none", "formation_energy_with_spin_orbit_eV_per_atom": -0.726, "band_gap_with_spin_orbit_eV": 0.0, "states_at_fermi_level_with_spin_orbit_per_eV_per_atom": 0.78, "dimensions_of_bonding": 3, "is_polar": false, "nearest_neighbours_Å": {"Pt–Pt": 2.74, "Ti–Pt": 2.74, "Mg–Pt": 2.76}, "neighbours": {"Mg": "12 Pt (4 at 2.76, 4 at 2.78 and 4 at 2.82 Å) [cuboctahedron]", "Ti": "12 Pt (8 at 2.74 and 4 at 2.78 Å) [cuboctahedron]", "Pt1": "8 Pt at 2.74 Å and 4 Ti at 2.78 Å [cuboctahedron]", "Pt2": "4 Mg at 2.76 Å and 8 Pt (4 at 2.78 and 4 at 2.79 Å) [cuboctahedron]", "Pt3": "4 Mg at 2.78 Å and 8 Pt at 2.79 Å [cuboctahedron]", "Pt4": "2 Ti at 2.74 Å, 8 Pt (2 at 2.74, 4 at 2.78 and 2 at 2.79 Å) and 2 Mg at 2.82 Å [cuboctahedron]"}, "shortest_distances_of_other_pairs_Å": {"Mg–Mg": 3.88, "Ti–Ti": 3.92, "Mg–Ti": 3.94}, "lowest_mixture_of_other_formulas": [{"formula": "MgTiPt6", "space_group": "P4/mmm", "share_of_atoms": 0.667, "formation_energy_eV_per_atom": -0.824, "structure_is_from": "Alexandria"}, {"formula": "MgPt3", "space_group": "Pm-3m", "share_of_atoms": 0.333, "formation_energy_eV_per_atom": -0.625, "structure_is_from": "the Materials Project"}], "energy_above_that_mixture_meV_per_atom": 4}, "notes_on_the_results": {"notes": ["The relaxed crystal is itself among the listed phases, one from Alexandria.", "No lower state came from starting with parallel or opposed spins."]}, "run_times": {"relaxation_and_ground_state": ["The learned potential PET-MAD, first guess at the structure, which DFT may not use (12 atoms): 22 s on 4 vCPUs (Intel Xeon).", "Our DFT code, r²SCAN single point, 11 runs (12 atoms): from 9 s (243 k-points, light settings) to 20 s (486 k-points) on 4 vCPUs (AMD EPYC), summing to 3.0 min.", "Our DFT code, r²SCAN single point, 3 runs (12 atoms, 243 k-points, spin-polarised, light settings): 10 to 16 s each on 16 vCPUs (AMD EPYC), summing to 37 s.", "Our DFT code, r²SCAN relaxation, 2 runs (12 atoms, 4 steps): 9 s (196 k-points) and 13 s (486 k-points) on 16 vCPUs (AMD EPYC).", "Our DFT code, r²SCAN single point with band energies (12 atoms, 256 k-points, bands at 126 k-points): 12 s on 16 vCPUs (AMD EPYC).", "Our DFT code, r²SCAN single point with density of states (12 atoms, 128 k-points, 1,024-point k-mesh for the density of states): 10 s on 16 vCPUs (AMD EPYC).", "Our DFT code, r²SCAN+SOC single point with density of states (12 atoms, 128 k-points, 1,024-point k-mesh for the density of states): 28 s on 16 vCPUs (AMD EPYC).", "Together these used 43 vCPU-minutes."]}}